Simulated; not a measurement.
{"formula": "Tl3LaO6", "space_group": "P2_1/m", "property": "relaxed structure and formation energy", "method": {"name": "r²SCAN", "program": "our DFT code", "known_error": "On oxides and halides in our tests, it missed measured formation enthalpies by 0.07 eV per atom and volumes by 1% on average. Its competing phases and elements may have used any of our builds. Put on one zero, their energies agreed within 0.13 meV per atom in nine of ten, but about one magnetic run in fifty ended in another state."}, "notes": ["A learned potential took the relaxation's first steps, and DFT finished it. No distortion of lower symmetry was looked for, except any that an order of spins or orbitals brings, so the crystal may be unstable against one.", "The values with spin–orbit coupling rest on a further run, with no atom moved. All the others leave it out. In our tests on six compounds, our DFT code and VASP differed by 0.01 eV per atom on average in the coupling's effect on the formation energy.", "The hull is built from a list of measured and predicted phases of these elements, in the same method. Most of those were relaxed by a learned potential and then loosely by DFT, which in a few left the potential's cell as it was.", "Without spin–orbit coupling, which lowers free atoms of Tl, Pb, Bi and Po, the cohesive energy is too high.", "A label such as Tl1 counts that element's sites, in the structure's order.", "Our list of phases has no other structure of this formula, so none was compared."], "caution": "Some of these results are doubtful; see the notes after them.", "values": {"formation_energy_eV_per_atom": -1.485, "energy_above_hull_meV_per_atom": 41, "cohesive_energy_eV_per_atom": 4.21, "band_gap_eV": 0.57, "gap_is_direct": false, "least_direct_gap_eV": 0.75, "density_g_per_cm3": 9.8, "volume_Å3_per_atom": 14.38, "magnetic_order": "none", "formation_energy_with_spin_orbit_eV_per_atom": -1.456, "band_gap_with_spin_orbit_eV": 0.58, "least_direct_gap_with_spin_orbit_eV": 0.76, "dimensions_of_bonding": 3, "is_polar": false, "nearest_neighbours_Å": {"Tl–O": 2.19, "La–O": 2.42}, "neighbours": {"Tl1": "7 O at 2.19 to 2.60 Å", "Tl2 and Tl3": "6 O at 2.19 to 2.39 Å [TlO₆ octahedron, angles 81 to 104°]", "La": "8 O at 2.42 to 2.63 Å", "O1 and O3": "4 Tl at 2.19 to 2.43 Å", "O2": "3 Tl (1 at 2.19 and 2 at 2.23 Å) and 1 La at 2.63 Å", "O4 and O5": "3 Tl at 2.30 to 2.39 Å and 2 La at 2.61 to 2.62 Å", "O6": "3 La (2 at 2.42 and 1 at 2.45 Å) and 2 Tl at 2.60 Å"}, "shortest_distances_of_other_pairs_Å": {"Tl–La": 3.4, "Tl–Tl": 3.48, "La–La": 3.48}, "lowest_mixture_of_other_formulas": [{"formula": "Tl2O3", "space_group": "Ia-3", "share_of_atoms": 0.5, "formation_energy_eV_per_atom": -0.783, "structure_is_from": "the Materials Project"}, {"formula": "TlLaO3", "space_group": "P6_3/mmc", "share_of_atoms": 0.5, "formation_energy_eV_per_atom": -2.269, "structure_is_from": "our own calculations"}], "energy_above_that_mixture_meV_per_atom": 41}, "structure": {"cell": {"a": 9.359, "b": 3.481, "c": 9.327, "beta": 108.88}, "sites": [["Tl", "2e", 0.01, 0.25, 0.1806], ["Tl", "2e", 0.33, 0.25, 0.9514], ["Tl", "2e", 0.5907, 0.25, 0.6682], ["La", "2e", 0.1951, 0.25, 0.5604], ["O", "2e", 0.1005, 0.25, 0.9638], ["O", "2e", 0.2528, 0.25, 0.302], ["O", "2e", 0.5542, 0.25, 0.8956], ["O", "2e", 0.5905, 0.25, 0.422], ["O", "2e", 0.7756, 0.25, 0.224], ["O", "2e", 0.9505, 0.25, 0.6033]], "relaxed_in": "r²SCAN", "before_relaxation": {"source": "a calculated one from the Alexandria database", "space_group": "P2_1/m", "cell": {"a": 9.433, "b": 3.532, "c": 9.479, "beta": 108.66}, "sites": [["Tl", "2e", 0.0094, 0.25, 0.1797], ["Tl", "2e", 0.3302, 0.25, 0.9478], ["Tl", "2e", 0.5901, 0.25, 0.6674], ["La", "2e", 0.1923, 0.25, 0.5588], ["O", "2e", 0.0999, 0.25, 0.9624], ["O", "2e", 0.2513, 0.25, 0.305], ["O", "2e", 0.5575, 0.25, 0.8974], ["O", "2e", 0.5915, 0.25, 0.422], ["O", "2e", 0.7779, 0.25, 0.2276], ["O", "2e", 0.9483, 0.25, 0.5964]]}}, "notes_on_the_results": {"notes": ["With a gap as narrow as this crystal's, r²SCAN can put the wrong valley lowest, as it does in Ge.", "Through its 7 O, Tl1 shares a face with 1 La, edges with 6 Tl and 2 La, and corners with 3 Tl and 2 La. Through its 6 O, Tl2 shares edges with 6 Tl and 1 La, and corners with 4 Tl (Tl–O–Tl 114 to 131°) and 2 La. Through its 6 O, Tl3 shares edges with 4 Tl and 3 La, and corners with 5 Tl (Tl–O–Tl 114 to 129°) and 2 La. Through its 8 O, La shares faces with 1 Tl and 2 La, edges with 6 Tl and 2 La, and corners with 6 Tl.", "The formation energy is relative to hcp Tl, double hcp La and O₂ molecules.", "The relaxed crystal is itself among the listed phases, one from Alexandria.", "No moments survive from a start with parallel spins.", "The band gap is indirect, from a point near k = (0, 0.16, 0) to Γ. At their nearest, the two edges' k-points lie 0.28 Å⁻¹ apart. The least direct gap lies at Γ. Here k is in the reciprocal axes of the conventional cell.", "At its size, the gap in r²SCAN is typically 20 to 40% too narrow, by our tests, and can be under half the real one."]}, "run_times": {"relaxation_and_ground_state": ["The learned potential PET-MAD, first guess at the structure, which DFT may not use (20 atoms): 18 s on 4 vCPUs (AMD EPYC).", "Our DFT code, r²SCAN single point, 4 runs (20 atoms): from 8 s (48 k-points) to 33 s (144 k-points) on 4 vCPUs, summing to 85 s.", "Our DFT code, r²SCAN relaxation (20 atoms, 70 k-points, 7 steps): 25 s on 4 vCPUs (Intel Xeon 6975P-C).", "Our DFT code, r²SCAN single point with band energies (20 atoms, 84 k-points, bands at 154 k-points): 17 s on 16 vCPUs (AMD EPYC).", "Our DFT code, r²SCAN single point with band energies, 2 runs (20 atoms, 84 k-points): 18 s (bands at 15 k-points) and 21 s (bands at 19 k-points) on 4 vCPUs (Intel Xeon 6975P-C).", "Our DFT code, r²SCAN+SOC single point with band energies (20 atoms, 48 k-points, bands at 15 k-points): 1.8 min on 4 vCPUs (Intel Xeon Platinum 8375C).", "Together these used 23 vCPU-minutes."]}}